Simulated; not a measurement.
{"formula": "Cu2HgSiTeS3", "space_group": "Cm", "property": "point defect", "of": {"defect": "Hg vacancy"}, "method": {"name": "DD-RSH-CAM supercell at one k-point, with the atoms held where r²SCAN left them after a search in PBEsol, and corrected for its size", "program": "VASP 6.6.1, with our DFT code for the band gap and the permittivities, our DFT code for the step to the valence-band top, and pydefect 0.10.1 for the correction", "known_error": "This sort of defect wasn't checked systematically, but donors' levels deeper than 0.1 eV were 0.4 eV from measured ones on average, and anion vacancies' 0.2 eV. Any check of this hybrid's levels against measurement, here or in the notes, used r²SCAN's step from the supercell's highest filled level to the valence-band top. None was repeated with the hybrid's own step, which is used here. That step is calculated in our DFT code, and is taken to be the same in VASP."}, "notes": ["Charges from +2 to −2 were calculated, in a supercell of 48 atoms whose images lie 10.3 Å apart. There, at one mean-value k-point, away from Γ, VASP relaxed 25 defect structures with PBEsol, and then, with r²SCAN, the best at each charge that the defect held. A relaxation stops, often at its first step in the second functional, once it is predicted to gain under 4 meV more in the first or 8 meV in the second, and that gain is counted. One that runs out of steps may have up to 50 meV left. The size correction (after Kumagai and Oba) uses a static permittivity of 12 to 21 by axis.", "The remaining notes are on the crystal's structure and ground state.", "r²SCAN puts Cu's and Ag's filled d levels too high, so such a compound's gap is typically 0.6 to 1.1 eV too narrow, and can close."], "caution": "Some of these results are doubtful; see the notes after them.", "structure": {"cell": {"a": 8.026, "b": 7.975, "c": 6.559, "beta": 125.86}, "sites": [["Cu", "4b", 0, 0.2242, 0], ["Hg", "2a", 0.4974, 0, 0.4831], ["Si", "2a", 0.9566, 0, 0.454], ["Te", "2a", 0.341, 0, 0.7563], ["S", "2a", 0.8876, 0, 0.7272], ["S", "4b", 0.348, 0.2834, 0.2122]], "relaxed_in": "r²SCAN", "starting_structure": "a calculated one from the Open Quantum Materials Database"}, "values": {"host_band_gap_eV": 1.46, "stable_charges": [2, -1, -2], "further_charges_may_be_stable": true, "transition_levels": [{"charges": "+2/-1", "above_valence_band_eV": null, "below_conduction_band_eV": null}, {"charges": "-1/-2", "above_valence_band_eV": null, "below_conduction_band_eV": null}]}, "ground_state": {"method": "r²SCAN", "program": "our DFT code", "energy_above_hull_meV_per_atom": 91, "magnetic_order": "none"}, "notes_on_the_results": {"notes": ["VASP then ran DD-RSH-CAM on five of the defect's structures and on the perfect cell, with the atoms held. Those are the states that were stable in r²SCAN or might become so, and the hybrid hasn't tested any other charge. The valence-band top is the perfect cell's highest level, moved by DD-RSH-CAM's own step from its k-point to the true top, and the gap of 1.5 eV is DD-RSH-CAM's by our DFT code. These values leave out spin–orbit coupling, which hardly changes the ground state's gap. The step from the perfect cell's highest filled level to the valence-band top is 0.21 eV, by two DD-RSH-CAM runs in our DFT code on r²SCAN's structures: the perfect supercell at its one k-point, and the crystal's own cell on a k-mesh. Having only one k-point shifts that level, usually downwards through the exact exchange, and counting the step from it cancels that error. DD-RSH-CAM's share of exact exchange falls from 100% at short range to 10% at long range, which is the inverse of the crystal's electronic permittivity, and is half way between at 0.4 Å. In our tests DD-RSH-CAM gives Cu₂O its measured gap, but makes those of CuCl, CuBr and CuI 0.5 to 0.8 eV too wide.", "A carrier that is widely spread in r²SCAN isn't shown to be localised in the hybrid. In so small a cell its exchange with itself and the size correction then make its level too deep, so that isn't settled. In our tests such acceptors came out 0.15 to 0.35 eV deeper than measured.", "As the Fermi level rises through the gap, the defect's charge goes from +2 to −1, then −2. (+2/−1) isn't settled, and came out 0.06 eV above the valence-band top and 1.39 eV below the conduction-band bottom. It takes more than one electron at once (negative U), and there the charge +1 lies 0.64 eV higher and 0 lies 0.02 eV higher. (−1/−2) isn't settled, and came out 0.53 eV above the valence-band top and 0.92 eV below the conduction-band bottom.", "Counting from the valence-band top, the study from r²SCAN's energies, in HSE06's gap of 1.2 eV, has (0/−1) not settled; (−1/−2) not settled. Not all of that study's levels are settled.", "At a charge of −2, its 3 nearest S (at first 2.55 to 2.68 Å away) move about 0.05 Å inwards, and its nearest Te (at first 2.72 Å away) moves about 0.5 Å inwards. At a charge of −1, with one unpaired electron and 61% of the atoms' spin on two Te and two Cu, its 3 nearest S (at first 2.55 to 2.68 Å away) move about 0.05 Å inwards, and its nearest Te (at first 2.72 Å away) moves about 0.5 Å inwards. At a charge of +2, one Te atom nearby moves 3.0 Å, into the empty site, and then has 3 S at 2.50 to 2.71 Å.", "At a charge of −1 the structure wasn't relaxed in the hybrid, and may spread the hole too far in so polar a crystal, so its level may be deeper.", "At a charge of +2 and 0 at least one starting structure didn't settle, or rearranged the whole cell, and is left out. At a charge of 0 or above, the vacancy's holes can bond the anions around it in many ways. So further starting structures brought those anions together, or moved one towards the empty site. The most promising new structures, if any, were also relaxed in r²SCAN, and count where it finds them clearly lower. A still lower one isn't ruled out. That near the valence-band top, and at so high a charge, (+2/−1) may not lie in the gap at all, given the error of the correction for the cell's size.", "At a charge of +2 it has in effect become Te on Hg's site beside a vacancy of Te. No barrier to that change was calculated, so a plain vacancy may persist, with other levels. Only the nearest neighbours are listed, so longer bonds may be left out."]}, "run_times": {"this_property": ["Our DFT code, r²SCAN DFPT permittivity and Born charges with their ground state (8 atoms, 245 k-points, further k-points of its own for the field's response): 1.7 min on 16 vCPUs (AMD EPYC).", "Our DFT code, RPA@r²SCAN dielectric matrix at one q-point with its ground state (8 atoms, 4 k-points, 710 empty bands, 150 eV screening cutoff): 16 s on 16 vCPUs (Intel Xeon).", "Our DFT code, DD-RSH-CAM single point (8 atoms, 80 k-points): 74 s on 16 vCPUs (AMD EPYC).", "Our DFT code, DD-RSH-CAM's screened stand-in single point with band energies (8 atoms, 80 k-points, bands at 2 k-points): 99 s on 16 vCPUs (Intel Xeon).", "Our DFT code, r²SCAN single point (8 atoms, 60 k-points): 6 s on 4 vCPUs (AMD EPYC 9R45).", "Our DFT code, HSE06 single point with band energies (8 atoms, 80 k-points, bands at 2 k-points): 82 s on 16 vCPUs (Intel Xeon).", "Our DFT code, r²SCAN single point with band energies (8 atoms, 5×5×5 k-mesh, bands at 4 k-points): 12 s on 4 vCPUs (Intel Xeon).", "Our DFT code, r²SCAN DFPT Γ-point phonons, permittivity and Born charges with their ground state (8 atoms, 245 k-points, further k-points of its own for the field's response): 90 s on 16 vCPUs (AMD EPYC).", "pydefect, finite-size charge corrections, 29 runs: 2 to 3 s each on 4 vCPUs, summing to 62 s.", "Our DFT code, DD-RSH-CAM single point of the perfect supercell for the step to the valence-band top (48 atoms, 1 k-point): 13 s on 16 vCPUs (Intel Xeon).", "Our DFT code, DD-RSH-CAM single point with band edges for the step to the valence-band top (8 atoms, 125 k-points): 12 s on 16 vCPUs (Intel Xeon).", "Its runs, timed or not, include those on the perfect crystal, and the semilocal search for the defect's structures."]}}